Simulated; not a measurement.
{"formula": "Zr2TiNi", "space_group": "P4mm", "property": "optical response and colour of a metal", "method": {"name": "r²SCAN", "program": "dft", "known_error": "In our tests on 21 metals, its reflectance near 633 nm missed the measured one by 4 percentage points in the median, but by 19 to 28 in copper, TiN and AuAl₂, and in an earlier test by 38 in VN."}, "notes": ["The spectrum is that of independent particles, without local fields or spin–orbit coupling. The free electrons' damping isn't calculated, but taken as 0.1 eV. The transitions between bands are smeared by 0.1 eV, and their lifetimes, which would smooth peaks and dips, are left out.", "A reflectance is a flat surface's at normal incidence, and the colour is that of its mirror reflection in daylight. They and ε are means over polarisations. The film is free-standing and has that mean ε, and the sunlight is AM1.5G. The sphere is far smaller than the wavelength, and a value for a range is a mean over photon energy.", "The lowest plasmon is taken as the first energy at which ε₁ rises through zero with an ε₂ under 2, or under 5 if that zero is sharp. The strongest peak of energy loss can lie far higher. Over 8 eV ε₁ often grazes zero, so the plasmon can be many eV wide, and another zero could have counted. Its energy hasn't been tested against measurement."], "structure": {"cell": {"a": 3.098, "c": 7.535}, "sites": [["Zr", "1a", 0, 0, 0], ["Zr", "1b", 0.5, 0.5, 0.3114], ["Ti", "1a", 0, 0, 0.5833], ["Ni", "1b", 0.5, 0.5, 0.7558]], "relaxed_in": "r²SCAN", "starting_structure": "a calculated one from the Alexandria database"}, "values": {"unscreened_plasma_energy_of_free_electrons_eV": 3.45, "least_unscreened_plasma_energy_over_polarisations_eV": 2.99, "polarisation_of_plasmon_and_onset": "across c", "lowest_plasmon_eV": 16.39, "interband_onset_eV": null, "reflectance_percent": {"450 nm": 52, "550 nm": 61, "633 nm": 66, "650 nm": 66}, "permittivity_at_633_nm": {"ε1": -10, "ε2": 24}, "interband_ε2": {"0.5 eV": 86, "0.75 eV": 80, "1 eV": 62, "1.25 eV": 45, "1.5 eV": 32, "2 eV": 23, "3 eV": 15, "5 eV": 10}, "plasmonic_quality_−ε1/ε2_at_633_nm": 0.43, "colour_CIELAB": {"L*": 82, "a*": 2, "b*": 8, "C*": 8}, "sunlight_absorbed_by_an_opaque_piece_percent": 35, "daylight_through_a_10_nm_film_percent": 22, "width_of_hyperbolic_range_eV": 0.0, "absorption_of_a_small_sphere_in_water_um2_per_um3": {"400 to 700 nm": 15, "700 to 1350 nm": 3.6}, "mean_interband_ε2_from_800_to_2500_nm": 60}, "ground_state": {"method": "r²SCAN", "program": "dft", "energy_above_hull_meV_per_atom": 82, "magnetic_order": "none"}, "notes_on_the_results": {"notes": ["The free electrons' plasma energy is 3.45 eV (3.7 across c and 3.0 along c). The plasmon is given for light polarised across c, where the crystal conducts best. That polarisation's ε₁ first rises through zero at 0.69 eV, but with an ε₂ of 70 that is too damped to count as a plasmon. The lowest zero that is sharp, or has little loss, is the plasmon at 16.39 eV.", "For light polarised across c, the ε₂ of the transitions between bands is already over 1 at 0.3 eV, the lowest energy that is looked at, so no onset is given. A clear window, in which it stays under 1 just above the plasmon, is looked for only where the plasmon lies under 5 eV.", "The absorption of a small sphere of it in water has no strong, clear peak between 0.5 and 5 eV, but rises to 52 μm² per μm³ by 5 eV. The sphere's plasmon needs ε₁ near −3.5 and a small ε₂.", "From 0.3 eV, the lowest energy that is looked at, to 0.68 eV, ε₁ is negative for one polarisation and positive for another, and that is the widest of several such stretches. But to count as hyperbolic it has to be larger in size than ε₂ in both, and no such range is 0.05 eV wide. Within that stretch it comes nearest at 0.55 eV, where ε is −21 + 77i across c and 28 + 112i along c."]}, "run_times": {"this_property": ["r²SCAN single point with independent-particle optics (4 atoms, 784 k-points, 196-point k-mesh for the optics, 70 bands, k·p interpolation between the k-points): 23 s on 4 vCPUs (AMD EPYC)."]}}